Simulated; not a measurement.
{"material": "amorphous Sc₀.₆Nb₀.₄O₁.₃₈N₀.₃₅ on GaN", "family": "amorphous insulators on GaN and silicon carbide", "design": {"channel": "GaN", "host": "Sc", "guest": "Nb", "share": 0.4, "nitrogen": 0.2}, "what": "one periodic stack of amorphous Sc₀.₆Nb₀.₄O₁.₃₈N₀.₃₅ and GaN(0001), with two interfaces", "formula": "Ga120Nb16Sc24H18N136O61", "method": "Quenched from the melt with the learned potential PET-MAD, and partly relaxed in r²SCAN with the channel's inner planes held. The barriers use this stack's line-up, HSE06 edges for the channel, and dielectric-dependent PBE0 edges for the vibrating glass. The channel is two mirrored halves, whose backs are capped with hydrogen and face each other across a gap.", "check_against_measurements": {"summary": "Barriers for holes were compared with 18 photoemission values from three groups, mostly of simple oxides on GaN. A change of insulator within one group's values was 0.63 eV off, against 1.03 eV for predicting no change, but among the metal oxides alone it was hardly better than predicting no change. Barriers for electrons failed the same check (1.6 eV off, no better than no change), and oxynitrides, the interface's own dipole and the other properties are unchecked.", "properties": {"barrier for holes": {"bar": "missed, with an error in a change of 0.63 eV, where 0.5 was allowed and predicting no change gives 1.03", "least_change_taken_as_resolved": "0.65 eV"}}, "failed": {"barrier for electrons": "an error in a change of 1.63 eV, against a bar of 0.50 and 1.60 for predicting no change"}}, "known_limit": "Against 12 measured cases on GaN and SiC, ten of this method's conduction edges were within about 0.8 eV, as often high as low. MgO's was about 3 eV too low, and that of an oxide of Al and Ti 1.5 eV too high. So a change in the barrier for electrons between insulators was no better than predicting none.", "caveats": ["By our own rule, a cell is partly crystallised if its cations' strongest Bragg peak is over half a perfect crystal's. Glassy ones have 0.15 to 0.4 of it, and some lie between.", "The hybrid's gaps of these glasses can miss those of real films by about 2 eV either way. Silica's is 9.9 eV against a measured 8.9 (Afanas'ev and Stesmans, 2000), and MgO's barriers on GaN are 2.3 eV for holes and 0.1 for electrons, against a measured 1.2 and 2.8 (Supardan and colleagues, 2019)."], "quench_ps": 13.8, "partly_crystallised": false, "strongest_bragg_peak_of_the_cations": 0.273, "barriers_ev": {"electrons": 0.866, "holes": 0.091}, "r2scan_gap_at_one_k_point_ev": 1.945, "largest_force_left_ev_angstrom": 0.079, "structure_from_learned_potential": {"lattice_angstrom": [[9.567, 5.524, 0.0], [-9.567, 5.524, 0.0], [0.0, 0.0, 46.874]], "sites_fractional": [["Ga", 0.9966, 0.5021, 0.5984], ["Ga", 0.1632, 0.8357, 0.5986], ["Ga", 0.999, 0.0043, 0.6011], ["Ga", 0.1638, 0.3358, 0.6003], ["Ga", 0.3275, 0.6637, 0.5981], ["Ga", 0.3296, 0.1676, 0.5994], ["Ga", 0.4964, 0.5023, 0.5986], ["Ga", 0.6654, 0.8365, 0.5903], ["Ga", 0.4953, 0.0031, 0.5986], ["Ga", 0.6639, 0.3346, 0.6001], ["Ga", 0.8295, 0.6656, 0.599], ["Ga", 0.8287, 0.1712, 0.597], ["N", 0.1635, 0.6698, 0.5849], ["N", 0.33, 0.0016, 0.5846], ["N", 0.163, 0.168, 0.5857], ["N", 0.3303, 0.4994, 0.5844], ["N", 0.496, 0.8347, 0.5857], ["N", 0.4981, 0.3353, 0.5858], ["N", 0.6641, 0.6678, 0.5847], ["N", 0.8333, 0.0038, 0.5847], ["N", 0.6607, 0.1676, 0.5846], ["N", 0.8294, 0.5003, 0.5852], ["N", 0.9947, 0.8355, 0.586], ["N", 0.9982, 0.3359, 0.5848], ["Ga", 0.1657, 0.6671, 0.5432], ["Ga", 0.3325, 0.0005, 0.5432], ["Ga", 0.1665, 0.1671, 0.5439], ["Ga", 0.3325, 0.4991, 0.5431], ["Ga", 0.4972, 0.8335, 0.5424], ["Ga", 0.4998, 0.3329, 0.5437], ["Ga", 0.6664, 0.6645, 0.5422], ["Ga", 0.8363, 0.0026, 0.5423], ["Ga", 0.6657, 0.1672, 0.5431], ["Ga", 0.8328, 0.4994, 0.5434], ["Ga", 0.9995, 0.834, 0.5438], ["Ga", 0.001, 0.3344, 0.5432], ["N", 0.0, 0.5, 0.5295], ["N", 0.1667, 0.8333, 0.5295], ["N", 0.0, 0.0, 0.5295], ["N", 0.1667, 0.3333, 0.5295], ["N", 0.3333, 0.6667, 0.5295], ["N", 0.3333, 0.1667, 0.5295], ["N", 0.5, 0.5, 0.5295], ["N", 0.6667, 0.8333, 0.5295], ["N", 0.5, 0.0, 0.5295], ["N", 0.6667, 0.3333, 0.5295], ["N", 0.8333, 0.6667, 0.5295], ["N", 0.8333, 0.1667, 0.5295], ["Ga", 0.0, 0.5, 0.4878], ["Ga", 0.1667, 0.8333, 0.4878], ["Ga", 0.0, 0.0, 0.4878], ["Ga", 0.1667, 0.3333, 0.4878], ["Ga", 0.3333, 0.6667, 0.4878], ["Ga", 0.3333, 0.1667, 0.4878], ["Ga", 0.5, 0.5, 0.4878], ["Ga", 0.6667, 0.8333, 0.4878], ["Ga", 0.5, 0.0, 0.4878], ["Ga", 0.6667, 0.3333, 0.4878], ["Ga", 0.8333, 0.6667, 0.4878], ["Ga", 0.8333, 0.1667, 0.4878], ["N", 0.1667, 0.6667, 0.4741], ["N", 0.3333, 1.0, 0.4741], ["N", 0.1667, 0.1667, 0.4741], ["N", 0.3333, 0.5, 0.4741], ["N", 0.5, 0.8333, 0.4741], ["N", 0.5, 0.3333, 0.4741], ["N", 0.6667, 0.6667, 0.4741], ["N", 0.8333, 1.0, 0.4741], ["N", 0.6667, 0.1667, 0.4741], ["N", 0.8333, 0.5, 0.4741], ["N", 0.0, 0.8333, 0.4741], ["N", 1.0, 0.3333, 0.4741], ["Ga", 0.1667, 0.6667, 0.4324], ["Ga", 0.3333, 1.0, 0.4324], ["Ga", 0.1667, 0.1667, 0.4324], ["Ga", 0.3333, 0.5, 0.4324], ["Ga", 0.5, 0.8333, 0.4324], ["Ga", 0.5, 0.3333, 0.4324], ["Ga", 0.6667, 0.6667, 0.4324], ["Ga", 0.8333, 1.0, 0.4324], ["Ga", 0.6667, 0.1667, 0.4324], ["Ga", 0.8333, 0.5, 0.4324], ["Ga", 0.0, 0.8333, 0.4324], ["Ga", 1.0, 0.3333, 0.4324], ["N", 0.0, 0.5, 0.4187], ["N", 0.1667, 0.8333, 0.4187], ["N", 0.0, 0.0, 0.4187], ["N", 0.1667, 0.3333, 0.4187], ["N", 0.3333, 0.6667, 0.4187], ["N", 0.3333, 0.1667, 0.4187], ["N", 0.5, 0.5, 0.4187], ["N", 0.6667, 0.8333, 0.4187], ["N", 0.5, 0.0, 0.4187], ["N", 0.6667, 0.3333, 0.4187], ["N", 0.8333, 0.6667, 0.4187], ["N", 0.8333, 0.1667, 0.4187], ["Ga", 0.0, 0.5, 0.3769], ["Ga", 0.1667, 0.8333, 0.3769], ["Ga", 0.0, 0.0, 0.3769], ["Ga", 0.1667, 0.3333, 0.3769], ["Ga", 0.3333, 0.6667, 0.3769], ["Ga", 0.3333, 0.1667, 0.3769], ["Ga", 0.5, 0.5, 0.3769], ["Ga", 0.6667, 0.8333, 0.3769], ["Ga", 0.5, 0.0, 0.3769], ["Ga", 0.6667, 0.3333, 0.3769], ["Ga", 0.8333, 0.6667, 0.3769], ["Ga", 0.8333, 0.1667, 0.3769], ["N", 0.1667, 0.6667, 0.3633], ["N", 0.3333, 1.0, 0.3633], ["N", 0.1667, 0.1667, 0.3633], ["N", 0.3333, 0.5, 0.3633], ["N", 0.5, 0.8333, 0.3633], ["N", 0.5, 0.3333, 0.3633], ["N", 0.6667, 0.6667, 0.3633], ["N", 0.8333, 1.0, 0.3633], ["N", 0.6667, 0.1667, 0.3633], ["N", 0.8333, 0.5, 0.3633], ["N", 0.0, 0.8333, 0.3633], ["N", 1.0, 0.3333, 0.3633], ["H", 0.3333, 1.0, 0.3415], ["H", 0.1667, 0.1667, 0.3415], ["H", 0.3333, 0.5, 0.3415], ["H", 0.5, 0.8333, 0.3415], ["H", 0.6667, 0.6667, 0.3415], ["H", 0.6667, 0.1667, 0.3415], ["H", 0.8333, 0.5, 0.3415], ["H", 0.0, 0.8333, 0.3415], ["H", 1.0, 0.3333, 0.3415], ["Ga", 0.9992, 0.4999, 0.0002], ["Ga", 0.1693, 0.8342, 0.999], ["Ga", 0.0003, 0.9993, 0.9998], ["Ga", 0.1649, 0.3316, 0.9997], ["Ga", 0.3328, 0.669, 0.9981], ["Ga", 0.3285, 0.1653, 0.9998], ["Ga", 0.499, 0.5026, 0.0004], ["Ga", 0.666, 0.8328, 0.9993], ["Ga", 0.4993, 0.9985, 0.0022], ["Ga", 0.6618, 0.3297, 0.9996], ["Ga", 0.8323, 0.6656, 0.002], ["Ga", 0.8346, 0.1667, 0.0007], ["N", 0.1666, 0.6671, 0.0133], ["N", 0.3327, 0.0018, 0.0139], ["N", 0.1639, 0.1658, 0.014], ["N", 0.3307, 0.5014, 0.0124], ["N", 0.5, 0.8308, 0.0138], ["N", 0.497, 0.3328, 0.0132], ["N", 0.6665, 0.6673, 0.0142], ["N", 0.8331, 0.9987, 0.0134], ["N", 0.6674, 0.1672, 0.0138], ["N", 0.8292, 0.4967, 0.0136], ["N", 0.0012, 0.8325, 0.0134], ["N", 0.9999, 0.333, 0.0142], ["Ga", 0.1671, 0.6669, 0.055], ["Ga", 0.3328, 0.0004, 0.0555], ["Ga", 0.1663, 0.1667, 0.0554], ["Ga", 0.3327, 0.5005, 0.0548], ["Ga", 0.5, 0.8322, 0.0553], ["Ga", 0.4996, 0.3331, 0.0551], ["Ga", 0.6666, 0.6671, 0.0556], ["Ga", 0.8333, 0.9996, 0.0552], ["Ga", 0.6672, 0.1672, 0.0556], ["Ga", 0.8329, 0.4991, 0.0554], ["Ga", 0.0009, 0.8337, 0.0553], ["Ga", 0.0003, 0.3333, 0.0555], ["N", 0.0, 0.5, 0.0691], ["N", 0.1667, 0.8333, 0.0691], ["N", 0.0, 0.0, 0.0691], ["N", 0.1667, 0.3333, 0.0691], ["N", 0.3333, 0.6667, 0.0691], ["N", 0.3333, 0.1667, 0.0691], ["N", 0.5, 0.5, 0.0691], ["N", 0.6667, 0.8333, 0.0691], ["N", 0.5, 0.0, 0.0691], ["N", 0.6667, 0.3333, 0.0691], ["N", 0.8333, 0.6667, 0.0691], ["N", 0.8333, 0.1667, 0.0691], ["Ga", 0.0, 0.5, 0.1108], ["Ga", 0.1667, 0.8333, 0.1108], ["Ga", 0.0, 0.0, 0.1108], ["Ga", 0.1667, 0.3333, 0.1108], ["Ga", 0.3333, 0.6667, 0.1108], ["Ga", 0.3333, 0.1667, 0.1108], ["Ga", 0.5, 0.5, 0.1108], ["Ga", 0.6667, 0.8333, 0.1108], ["Ga", 0.5, 0.0, 0.1108], ["Ga", 0.6667, 0.3333, 0.1108], ["Ga", 0.8333, 0.6667, 0.1108], ["Ga", 0.8333, 0.1667, 0.1108], ["N", 0.1667, 0.6667, 0.1245], ["N", 0.3333, 1.0, 0.1245], ["N", 0.1667, 0.1667, 0.1245], ["N", 0.3333, 0.5, 0.1245], ["N", 0.5, 0.8333, 0.1245], ["N", 0.5, 0.3333, 0.1245], ["N", 0.6667, 0.6667, 0.1245], ["N", 0.8333, 1.0, 0.1245], ["N", 0.6667, 0.1667, 0.1245], ["N", 0.8333, 0.5, 0.1245], ["N", 0.0, 0.8333, 0.1245], ["N", 1.0, 0.3333, 0.1245], ["Ga", 0.1667, 0.6667, 0.1662], ["Ga", 0.3333, 1.0, 0.1662], ["Ga", 0.1667, 0.1667, 0.1662], ["Ga", 0.3333, 0.5, 0.1662], ["Ga", 0.5, 0.8333, 0.1662], ["Ga", 0.5, 0.3333, 0.1662], ["Ga", 0.6667, 0.6667, 0.1662], ["Ga", 0.8333, 1.0, 0.1662], ["Ga", 0.6667, 0.1667, 0.1662], ["Ga", 0.8333, 0.5, 0.1662], ["Ga", 0.0, 0.8333, 0.1662], ["Ga", 1.0, 0.3333, 0.1662], ["N", 0.0, 0.5, 0.1799], ["N", 0.1667, 0.8333, 0.1799], ["N", 0.0, 0.0, 0.1799], ["N", 0.1667, 0.3333, 0.1799], ["N", 0.3333, 0.6667, 0.1799], ["N", 0.3333, 0.1667, 0.1799], ["N", 0.5, 0.5, 0.1799], ["N", 0.6667, 0.8333, 0.1799], ["N", 0.5, 0.0, 0.1799], ["N", 0.6667, 0.3333, 0.1799], ["N", 0.8333, 0.6667, 0.1799], ["N", 0.8333, 0.1667, 0.1799], ["Ga", 0.0, 0.5, 0.2216], ["Ga", 0.1667, 0.8333, 0.2216], ["Ga", 0.0, 0.0, 0.2216], ["Ga", 0.1667, 0.3333, 0.2216], ["Ga", 0.3333, 0.6667, 0.2216], ["Ga", 0.3333, 0.1667, 0.2216], ["Ga", 0.5, 0.5, 0.2216], ["Ga", 0.6667, 0.8333, 0.2216], ["Ga", 0.5, 0.0, 0.2216], ["Ga", 0.6667, 0.3333, 0.2216], ["Ga", 0.8333, 0.6667, 0.2216], ["Ga", 0.8333, 0.1667, 0.2216], ["N", 0.1667, 0.6667, 0.2353], ["N", 0.3333, 1.0, 0.2353], ["N", 0.1667, 0.1667, 0.2353], ["N", 0.3333, 0.5, 0.2353], ["N", 0.5, 0.8333, 0.2353], ["N", 0.5, 0.3333, 0.2353], ["N", 0.6667, 0.6667, 0.2353], ["N", 0.8333, 1.0, 0.2353], ["N", 0.6667, 0.1667, 0.2353], ["N", 0.8333, 0.5, 0.2353], ["N", 0.0, 0.8333, 0.2353], ["N", 1.0, 0.3333, 0.2353], ["H", 0.3333, 1.0, 0.257], ["H", 0.1667, 0.1667, 0.257], ["H", 0.3333, 0.5, 0.257], ["H", 0.5, 0.8333, 0.257], ["H", 0.6667, 0.6667, 0.257], ["H", 0.6667, 0.1667, 0.257], ["H", 0.8333, 0.5, 0.257], ["H", 0.0, 0.8333, 0.257], ["H", 1.0, 0.3333, 0.257], ["O", 0.8139, 0.165, 0.636], ["Sc", 0.7538, 0.9304, 0.7057], ["O", 0.9425, 0.6549, 0.6863], ["O", 0.0052, 0.5096, 0.6383], ["O", 0.7748, 0.3419, 0.8588], ["N", 0.7262, 0.0415, 0.9063], ["O", 0.2973, 0.2644, 0.6991], ["Nb", 0.0073, 0.349, 0.9389], ["N", 0.1982, 0.6523, 0.6898], ["Sc", 0.9681, 0.179, 0.6595], ["N", 0.1597, 0.3398, 0.6411], ["N", 0.6575, 0.5053, 0.9166], ["Nb", 0.5813, 0.9936, 0.8797], ["O", 0.7888, 0.807, 0.6809], ["N", 0.9867, 0.4784, 0.9605], ["N", 0.0813, 0.9188, 0.7907], ["O", 0.0105, 0.1681, 0.9163], ["Nb", 0.6955, 0.6704, 0.9355], ["O", 0.801, 0.1139, 0.6898], ["Sc", 0.1538, 0.0873, 0.8201], ["Sc", 0.9706, 0.8834, 0.8722], ["O", 0.7752, 0.7111, 0.7659], ["O", 0.4931, 0.8516, 0.7703], ["Nb", 0.1704, 0.1607, 0.9302], ["O", 0.3216, 0.293, 0.9111], ["Sc", 0.3359, 0.9063, 0.7722], ["Sc", 0.0168, 0.8294, 0.9366], ["O", 0.3632, 0.526, 0.6878], ["Sc", 0.5515, 0.2124, 0.7277], ["O", 0.4812, 0.0297, 0.9108], ["N", 0.9738, 0.0347, 0.8482], ["Nb", 0.0921, 0.6112, 0.8908], ["O", 0.314, 0.1847, 0.9606], ["O", 0.3437, 0.7058, 0.9588], ["O", 0.3661, 0.07, 0.7447], ["O", 0.6915, 0.1541, 0.7415], ["O", 0.4837, 0.0113, 0.6386], ["O", 0.7335, 0.3263, 0.6944], ["O", 0.5543, 0.8074, 0.6925], ["O", 0.9165, 0.4664, 0.7415], ["Sc", 0.6042, 0.7307, 0.7715], ["Sc", 0.661, 0.1664, 0.6627], ["Nb", 0.326, 0.0167, 0.6593], ["O", 0.4684, 0.8205, 0.8657], ["O", 0.2476, 0.8016, 0.8111], ["O", 0.8336, 0.1586, 0.9606], ["Sc", 0.7637, 0.4951, 0.6687], ["N", 0.1907, 0.8493, 0.9585], ["Nb", 0.4988, 0.3747, 0.788], ["O", 0.5202, 0.5438, 0.7954], ["O", 0.5156, 0.5181, 0.9612], ["O", 0.3473, 0.2428, 0.8081], ["O", 0.1235, 0.994, 0.9096], ["O", 0.8162, 0.658, 0.6384], ["Nb", 0.4357, 0.4491, 0.7173], ["Sc", 0.5859, 0.6612, 0.6704], ["O", 0.7458, 0.9456, 0.7987], ["O", 0.2679, 0.782, 0.7372], ["Sc", 0.3762, 0.7053, 0.7142], ["Sc", 0.2094, 0.0874, 0.7236], ["O", 0.1643, 0.8615, 0.6379], ["Nb", 0.0646, 0.789, 0.8176], ["O", 0.6854, 0.8273, 0.96], ["O", 0.8847, 0.7179, 0.8437], ["O", 0.6421, 0.3138, 0.9592], ["N", 0.5941, 0.4982, 0.6959], ["O", 0.0082, 0.9942, 0.9599], ["N", 0.5201, 0.0731, 0.7942], ["Nb", 0.6611, 0.0344, 0.7744], ["O", 0.6776, 0.3334, 0.6396], ["Sc", 0.8148, 0.4774, 0.9351], ["O", 0.9887, 0.2881, 0.8422], ["Sc", 0.3336, 0.3464, 0.6579], ["O", 0.0248, 0.1302, 0.7932], ["N", 0.3274, 0.1654, 0.6408], ["O", 0.7819, 0.1991, 0.8001], ["Sc", 0.9639, 0.8272, 0.6613], ["N", 0.0762, 0.4374, 0.9023], ["O", 0.9998, 0.7346, 0.7422], ["Nb", 0.6308, 0.188, 0.8249], ["O", 0.4768, 0.1102, 0.6885], ["O", 0.5007, 0.9938, 0.9631], ["O", 0.0119, 0.0263, 0.7307], ["O", 0.4836, 0.0716, 0.8528], ["O", 0.818, 0.3116, 0.9178], ["Sc", 0.9234, 0.9396, 0.767], ["N", 0.8318, 0.8176, 0.9125], ["Sc", 0.3109, 0.868, 0.8523], ["Sc", 0.8823, 0.2594, 0.8781], ["O", 0.0294, 0.356, 0.6868], ["O", 0.4047, 0.3272, 0.7504], ["O", 0.3083, 0.6416, 0.6367], ["O", 0.1447, 0.3141, 0.9599], ["O", 0.4617, 0.6095, 0.7401], ["Sc", 0.8738, 0.303, 0.7152], ["N", 0.1533, 0.9243, 0.8477], ["O", 0.7309, 0.9219, 0.7474], ["O", 0.6594, 0.408, 0.7589], ["O", 0.9171, 0.5853, 0.7981], ["N", 0.1742, 0.9306, 0.6921], ["Sc", 0.8363, 0.991, 0.9345], ["O", 0.8363, 0.6635, 0.9608], ["O", 0.0546, 0.6174, 0.852], ["N", 0.258, 0.7746, 0.8998], ["O", 0.7235, 0.0918, 0.8493], ["O", 0.6369, 0.3664, 0.8164], ["Nb", 0.1141, 0.7481, 0.709], ["Sc", 0.4859, 0.3535, 0.9386], ["Nb", 0.8515, 0.5724, 0.7605], ["O", 0.9644, 0.648, 0.9112], ["Nb", 0.1525, 0.5167, 0.6595], ["O", 0.499, 0.5146, 0.638], ["Sc", 0.8298, 0.5156, 0.8384], ["Nb", 0.9028, 0.1163, 0.8236], ["O", 0.9822, 0.0074, 0.641], ["Sc", 0.6549, 0.138, 0.9374], ["Nb", 0.3375, 0.8491, 0.9387]]}, "structure_after_r2scan": {"lattice_angstrom": [[9.567, 5.524, 0.0], [-9.567, 5.524, 0.0], [0.0, 0.0, 46.874]], "sites_fractional": [["Ga", 0.0035, 0.5026, 0.5992], ["Ga", 0.1673, 0.8359, 0.5988], ["Ga", 0.0027, 0.0042, 0.601], ["Ga", 0.1676, 0.3356, 0.6006], ["Ga", 0.3327, 0.6641, 0.5999], ["Ga", 0.333, 0.167, 0.5997], ["Ga", 0.5001, 0.5027, 0.599], ["Ga", 0.6693, 0.8368, 0.591], ["Ga", 0.4987, 0.0031, 0.5988], ["Ga", 0.668, 0.3358, 0.6003], ["Ga", 0.8345, 0.666, 0.599], ["Ga", 0.8326, 0.1721, 0.5971], ["N", 0.1698, 0.6704, 0.5853], ["N", 0.3337, 0.0018, 0.5845], ["N", 0.1666, 0.1678, 0.5855], ["N", 0.3342, 0.5009, 0.5846], ["N", 0.4995, 0.8347, 0.5858], ["N", 0.5017, 0.3359, 0.5858], ["N", 0.6681, 0.6682, 0.5847], ["N", 0.8365, 0.0043, 0.5847], ["N", 0.664, 0.1683, 0.5847], ["N", 0.8355, 0.5005, 0.5855], ["N", 0.9991, 0.8359, 0.5857], ["N", 0.0021, 0.3364, 0.5847], ["Ga", 0.1668, 0.6672, 0.5437], ["Ga", 0.333, 0.0006, 0.5433], ["Ga", 0.167, 0.1672, 0.544], ["Ga", 0.3328, 0.4994, 0.5436], ["Ga", 0.4974, 0.8333, 0.5429], ["Ga", 0.5001, 0.333, 0.544], ["Ga", 0.6667, 0.6645, 0.5425], ["Ga", 0.8365, 0.0027, 0.5426], ["Ga", 0.6659, 0.1674, 0.5433], ["Ga", 0.8338, 0.4994, 0.5438], ["Ga", 0.0002, 0.8342, 0.5439], ["Ga", 0.0016, 0.3347, 0.5435], ["N", 0.0, 0.5, 0.5295], ["N", 0.1667, 0.8333, 0.5295], ["N", 0.0, 0.0, 0.5295], ["N", 0.1667, 0.3333, 0.5295], ["N", 0.3333, 0.6667, 0.5295], ["N", 0.3333, 0.1667, 0.5295], ["N", 0.5, 0.5, 0.5295], ["N", 0.6667, 0.8333, 0.5295], ["N", 0.5, 0.0, 0.5295], ["N", 0.6667, 0.3333, 0.5295], ["N", 0.8333, 0.6667, 0.5295], ["N", 0.8333, 0.1667, 0.5295], ["Ga", 0.0, 0.5, 0.4878], ["Ga", 0.1667, 0.8333, 0.4878], ["Ga", 0.0, 0.0, 0.4878], ["Ga", 0.1667, 0.3333, 0.4878], ["Ga", 0.3333, 0.6667, 0.4878], ["Ga", 0.3333, 0.1667, 0.4878], ["Ga", 0.5, 0.5, 0.4878], ["Ga", 0.6667, 0.8333, 0.4878], ["Ga", 0.5, 0.0, 0.4878], ["Ga", 0.6667, 0.3333, 0.4878], ["Ga", 0.8333, 0.6667, 0.4878], ["Ga", 0.8333, 0.1667, 0.4878], ["N", 0.1667, 0.6667, 0.4741], ["N", 0.3333, 1.0, 0.4741], ["N", 0.1667, 0.1667, 0.4741], ["N", 0.3333, 0.5, 0.4741], ["N", 0.5, 0.8333, 0.4741], ["N", 0.5, 0.3333, 0.4741], ["N", 0.6667, 0.6667, 0.4741], ["N", 0.8333, 1.0, 0.4741], ["N", 0.6667, 0.1667, 0.4741], ["N", 0.8333, 0.5, 0.4741], ["N", 0.0, 0.8333, 0.4741], ["N", 1.0, 0.3333, 0.4741], ["Ga", 0.1667, 0.6667, 0.4324], ["Ga", 0.3333, 1.0, 0.4324], ["Ga", 0.1667, 0.1667, 0.4324], ["Ga", 0.3333, 0.5, 0.4324], ["Ga", 0.5, 0.8333, 0.4324], ["Ga", 0.5, 0.3333, 0.4324], ["Ga", 0.6667, 0.6667, 0.4324], ["Ga", 0.8333, 1.0, 0.4324], ["Ga", 0.6667, 0.1667, 0.4324], ["Ga", 0.8333, 0.5, 0.4324], ["Ga", 0.0, 0.8333, 0.4324], ["Ga", 1.0, 0.3333, 0.4324], ["N", 0.0, 0.5, 0.4187], ["N", 0.1667, 0.8333, 0.4187], ["N", 0.0, 0.0, 0.4187], ["N", 0.1667, 0.3333, 0.4187], ["N", 0.3333, 0.6667, 0.4187], ["N", 0.3333, 0.1667, 0.4187], ["N", 0.5, 0.5, 0.4187], ["N", 0.6667, 0.8333, 0.4187], ["N", 0.5, 0.0, 0.4187], ["N", 0.6667, 0.3333, 0.4187], ["N", 0.8333, 0.6667, 0.4187], ["N", 0.8333, 0.1667, 0.4187], ["Ga", 0.0, 0.5, 0.3769], ["Ga", 0.1667, 0.8333, 0.3769], ["Ga", 0.0, 0.0, 0.3769], ["Ga", 0.1667, 0.3333, 0.3769], ["Ga", 0.3333, 0.6667, 0.3769], ["Ga", 0.3333, 0.1667, 0.3769], ["Ga", 0.5, 0.5, 0.3769], ["Ga", 0.6667, 0.8333, 0.3769], ["Ga", 0.5, 0.0, 0.3769], ["Ga", 0.6667, 0.3333, 0.3769], ["Ga", 0.8333, 0.6667, 0.3769], ["Ga", 0.8333, 0.1667, 0.3769], ["N", 0.1667, 0.6667, 0.3633], ["N", 0.3333, 1.0, 0.3633], ["N", 0.1667, 0.1667, 0.3633], ["N", 0.3333, 0.5, 0.3633], ["N", 0.5, 0.8333, 0.3633], ["N", 0.5, 0.3333, 0.3633], ["N", 0.6667, 0.6667, 0.3633], ["N", 0.8333, 1.0, 0.3633], ["N", 0.6667, 0.1667, 0.3633], ["N", 0.8333, 0.5, 0.3633], ["N", 0.0, 0.8333, 0.3633], ["N", 1.0, 0.3333, 0.3633], ["H", 0.3333, 1.0, 0.3415], ["H", 0.1667, 0.1667, 0.3415], ["H", 0.3333, 0.5, 0.3415], ["H", 0.5, 0.8333, 0.3415], ["H", 0.6667, 0.6667, 0.3415], ["H", 0.6667, 0.1667, 0.3415], ["H", 0.8333, 0.5, 0.3415], ["H", 0.0, 0.8333, 0.3415], ["H", 1.0, 0.3333, 0.3415], ["Ga", 0.9995, 0.4982, 0.9996], ["Ga", 0.1702, 0.8329, 0.9989], ["Ga", 0.0009, 0.9979, 0.9996], ["Ga", 0.1648, 0.3298, 0.9997], ["Ga", 0.333, 0.6676, 0.9983], ["Ga", 0.3288, 0.1641, 0.9997], ["Ga", 0.4992, 0.5015, 0.0003], ["Ga", 0.6661, 0.8309, 0.9991], ["Ga", 0.499, 0.9969, 0.0017], ["Ga", 0.6616, 0.3279, 0.9993], ["Ga", 0.8325, 0.6638, 0.0014], ["Ga", 0.8344, 0.1646, 0.0004], ["N", 0.1665, 0.6652, 0.0133], ["N", 0.3333, 0.0008, 0.0139], ["N", 0.1642, 0.1644, 0.014], ["N", 0.3308, 0.4998, 0.0125], ["N", 0.5005, 0.8297, 0.0137], ["N", 0.4973, 0.3318, 0.0131], ["N", 0.6673, 0.666, 0.014], ["N", 0.8337, 0.9972, 0.0133], ["N", 0.6674, 0.1656, 0.0136], ["N", 0.8296, 0.4953, 0.0133], ["N", 0.0013, 0.8309, 0.0131], ["N", 0.9997, 0.3313, 0.014], ["Ga", 0.167, 0.6667, 0.0549], ["Ga", 0.3329, 0.0003, 0.0553], ["Ga", 0.1663, 0.1665, 0.0553], ["Ga", 0.3326, 0.5003, 0.0547], ["Ga", 0.5001, 0.8322, 0.0552], ["Ga", 0.4997, 0.333, 0.055], ["Ga", 0.6668, 0.667, 0.0554], ["Ga", 0.8334, 0.9995, 0.055], ["Ga", 0.6671, 0.167, 0.0553], ["Ga", 0.8328, 0.499, 0.0551], ["Ga", 0.0008, 0.8334, 0.0551], ["Ga", 0.0002, 0.3331, 0.0553], ["N", 0.0, 0.5, 0.0691], ["N", 0.1667, 0.8333, 0.0691], ["N", 0.0, 0.0, 0.0691], ["N", 0.1667, 0.3333, 0.0691], ["N", 0.3333, 0.6667, 0.0691], ["N", 0.3333, 0.1667, 0.0691], ["N", 0.5, 0.5, 0.0691], ["N", 0.6667, 0.8333, 0.0691], ["N", 0.5, 0.0, 0.0691], ["N", 0.6667, 0.3333, 0.0691], ["N", 0.8333, 0.6667, 0.0691], ["N", 0.8333, 0.1667, 0.0691], ["Ga", 0.0, 0.5, 0.1108], ["Ga", 0.1667, 0.8333, 0.1108], ["Ga", 0.0, 0.0, 0.1108], ["Ga", 0.1667, 0.3333, 0.1108], ["Ga", 0.3333, 0.6667, 0.1108], ["Ga", 0.3333, 0.1667, 0.1108], ["Ga", 0.5, 0.5, 0.1108], ["Ga", 0.6667, 0.8333, 0.1108], ["Ga", 0.5, 0.0, 0.1108], ["Ga", 0.6667, 0.3333, 0.1108], ["Ga", 0.8333, 0.6667, 0.1108], ["Ga", 0.8333, 0.1667, 0.1108], ["N", 0.1667, 0.6667, 0.1245], ["N", 0.3333, 1.0, 0.1245], ["N", 0.1667, 0.1667, 0.1245], ["N", 0.3333, 0.5, 0.1245], ["N", 0.5, 0.8333, 0.1245], ["N", 0.5, 0.3333, 0.1245], ["N", 0.6667, 0.6667, 0.1245], ["N", 0.8333, 1.0, 0.1245], ["N", 0.6667, 0.1667, 0.1245], ["N", 0.8333, 0.5, 0.1245], ["N", 0.0, 0.8333, 0.1245], ["N", 1.0, 0.3333, 0.1245], ["Ga", 0.1667, 0.6667, 0.1662], ["Ga", 0.3333, 1.0, 0.1662], ["Ga", 0.1667, 0.1667, 0.1662], ["Ga", 0.3333, 0.5, 0.1662], ["Ga", 0.5, 0.8333, 0.1662], ["Ga", 0.5, 0.3333, 0.1662], ["Ga", 0.6667, 0.6667, 0.1662], ["Ga", 0.8333, 1.0, 0.1662], ["Ga", 0.6667, 0.1667, 0.1662], ["Ga", 0.8333, 0.5, 0.1662], ["Ga", 0.0, 0.8333, 0.1662], ["Ga", 1.0, 0.3333, 0.1662], ["N", 0.0, 0.5, 0.1799], ["N", 0.1667, 0.8333, 0.1799], ["N", 0.0, 0.0, 0.1799], ["N", 0.1667, 0.3333, 0.1799], ["N", 0.3333, 0.6667, 0.1799], ["N", 0.3333, 0.1667, 0.1799], ["N", 0.5, 0.5, 0.1799], ["N", 0.6667, 0.8333, 0.1799], ["N", 0.5, 0.0, 0.1799], ["N", 0.6667, 0.3333, 0.1799], ["N", 0.8333, 0.6667, 0.1799], ["N", 0.8333, 0.1667, 0.1799], ["Ga", 0.0, 0.5, 0.2216], ["Ga", 0.1667, 0.8333, 0.2216], ["Ga", 0.0, 0.0, 0.2216], ["Ga", 0.1667, 0.3333, 0.2216], ["Ga", 0.3333, 0.6667, 0.2216], ["Ga", 0.3333, 0.1667, 0.2216], ["Ga", 0.5, 0.5, 0.2216], ["Ga", 0.6667, 0.8333, 0.2216], ["Ga", 0.5, 0.0, 0.2216], ["Ga", 0.6667, 0.3333, 0.2216], ["Ga", 0.8333, 0.6667, 0.2216], ["Ga", 0.8333, 0.1667, 0.2216], ["N", 0.1667, 0.6667, 0.2353], ["N", 0.3333, 1.0, 0.2353], ["N", 0.1667, 0.1667, 0.2353], ["N", 0.3333, 0.5, 0.2353], ["N", 0.5, 0.8333, 0.2353], ["N", 0.5, 0.3333, 0.2353], ["N", 0.6667, 0.6667, 0.2353], ["N", 0.8333, 1.0, 0.2353], ["N", 0.6667, 0.1667, 0.2353], ["N", 0.8333, 0.5, 0.2353], ["N", 0.0, 0.8333, 0.2353], ["N", 1.0, 0.3333, 0.2353], ["H", 0.3333, 1.0, 0.257], ["H", 0.1667, 0.1667, 0.257], ["H", 0.3333, 0.5, 0.257], ["H", 0.5, 0.8333, 0.257], ["H", 0.6667, 0.6667, 0.257], ["H", 0.6667, 0.1667, 0.257], ["H", 0.8333, 0.5, 0.257], ["H", 0.0, 0.8333, 0.257], ["H", 1.0, 0.3333, 0.257], ["O", 0.8215, 0.1698, 0.6358], ["Sc", 0.7371, 0.9259, 0.7063], ["O", 0.9358, 0.654, 0.686], ["O", 0.0346, 0.516, 0.6383], ["O", 0.7815, 0.3209, 0.8566], ["N", 0.7329, 0.041, 0.9062], ["O", 0.2957, 0.2635, 0.6981], ["Nb", 0.007, 0.3443, 0.939], ["N", 0.2039, 0.6581, 0.6918], ["Sc", 0.9747, 0.1802, 0.6596], ["N", 0.1669, 0.3372, 0.6409], ["N", 0.6558, 0.5012, 0.9165], ["Nb", 0.5836, 0.9808, 0.8803], ["O", 0.7708, 0.8085, 0.6787], ["N", 0.9878, 0.4765, 0.9598], ["N", 0.1054, 0.8957, 0.789], ["O", 0.0106, 0.1636, 0.916], ["Nb", 0.6923, 0.6647, 0.9353], ["O", 0.8057, 0.1147, 0.6891], ["Sc", 0.1441, 0.0568, 0.8185], ["Sc", 0.964, 0.8497, 0.8722], ["O", 0.767, 0.6853, 0.7706], ["O", 0.4835, 0.8474, 0.7607], ["Nb", 0.169, 0.1531, 0.93], ["O", 0.3205, 0.2867, 0.9113], ["Sc", 0.3266, 0.9062, 0.7736], ["Sc", 0.0158, 0.8225, 0.9366], ["O", 0.3558, 0.5198, 0.6874], ["Sc", 0.566, 0.2066, 0.7277], ["O", 0.482, 0.0186, 0.9105], ["N", 0.9551, 0.9896, 0.8472], ["Nb", 0.0894, 0.6001, 0.8909], ["O", 0.3144, 0.1808, 0.9606], ["O", 0.3435, 0.7006, 0.959], ["O", 0.3816, 0.0687, 0.745], ["O", 0.7036, 0.1436, 0.7405], ["O", 0.4895, 0.0096, 0.6384], ["O", 0.7376, 0.3263, 0.6943], ["O", 0.5378, 0.8068, 0.6958], ["O", 0.9279, 0.4735, 0.7388], ["Sc", 0.607, 0.7181, 0.7739], ["Sc", 0.6662, 0.1686, 0.6623], ["Nb", 0.3284, 0.0126, 0.6596], ["O", 0.472, 0.8041, 0.8684], ["O", 0.2582, 0.784, 0.8131], ["O", 0.833, 0.1555, 0.9604], ["Sc", 0.7528, 0.4962, 0.6697], ["N", 0.1905, 0.8446, 0.9585], ["Nb", 0.4915, 0.3506, 0.7874], ["O", 0.5094, 0.5164, 0.7952], ["O", 0.5144, 0.5145, 0.9612], ["O", 0.3383, 0.2154, 0.8064], ["O", 0.1234, 0.987, 0.9097], ["O", 0.826, 0.6591, 0.6379], ["Nb", 0.4309, 0.4462, 0.7175], ["Sc", 0.5595, 0.662, 0.6705], ["O", 0.6991, 0.9067, 0.8004], ["O", 0.2335, 0.7692, 0.7416], ["Sc", 0.3752, 0.7177, 0.7229], ["Sc", 0.2312, 0.0967, 0.7241], ["O", 0.1718, 0.8603, 0.6377], ["Nb", 0.0742, 0.7652, 0.818], ["O", 0.686, 0.8243, 0.96], ["O", 0.8854, 0.6918, 0.8425], ["O", 0.6424, 0.3105, 0.959], ["N", 0.589, 0.5031, 0.6955], ["O", 0.0098, 0.9906, 0.9598], ["N", 0.5202, 0.0542, 0.7945], ["Nb", 0.6547, 0.016, 0.7736], ["O", 0.6819, 0.3362, 0.6396], ["Sc", 0.8142, 0.4732, 0.9349], ["O", 0.9868, 0.2471, 0.8418], ["Sc", 0.3401, 0.3424, 0.6578], ["O", 0.9993, 0.0737, 0.7923], ["N", 0.333, 0.1621, 0.6405], ["O", 0.7823, 0.1771, 0.7992], ["Sc", 0.954, 0.8257, 0.6621], ["N", 0.0767, 0.4277, 0.902], ["O", 0.9695, 0.7312, 0.7404], ["Nb", 0.6355, 0.1698, 0.8248], ["O", 0.482, 0.1085, 0.6884], ["O", 0.5004, 0.9901, 0.9627], ["O", 0.0351, 0.0224, 0.7307], ["O", 0.4871, 0.0566, 0.8529], ["O", 0.8181, 0.3086, 0.9171], ["Sc", 0.9381, 0.8999, 0.7623], ["N", 0.831, 0.8109, 0.9128], ["Sc", 0.3143, 0.8546, 0.854], ["Sc", 0.8903, 0.2427, 0.8783], ["O", 0.0405, 0.3571, 0.6872], ["O", 0.3985, 0.3151, 0.7491], ["O", 0.336, 0.6482, 0.6388], ["O", 0.1428, 0.3096, 0.9601], ["O", 0.4548, 0.6007, 0.7419], ["Sc", 0.8819, 0.3021, 0.7145], ["N", 0.1512, 0.9022, 0.8479], ["O", 0.7436, 0.9007, 0.7484], ["O", 0.6578, 0.3907, 0.7574], ["O", 0.9238, 0.5672, 0.7967], ["N", 0.1801, 0.9281, 0.6924], ["Sc", 0.8375, 0.9858, 0.9346], ["O", 0.8369, 0.6582, 0.9605], ["O", 0.0571, 0.5971, 0.8516], ["N", 0.2554, 0.7646, 0.9001], ["O", 0.7205, 0.0681, 0.8487], ["O", 0.6361, 0.3459, 0.8149], ["Nb", 0.1068, 0.7445, 0.7093], ["Sc", 0.4843, 0.3494, 0.9387], ["Nb", 0.8474, 0.558, 0.7602], ["O", 0.9603, 0.6422, 0.9094], ["Nb", 0.1732, 0.523, 0.6621], ["O", 0.5066, 0.5135, 0.6382], ["Sc", 0.8278, 0.4935, 0.8363], ["Nb", 0.8863, 0.0743, 0.8238], ["O", 0.9845, 0.0064, 0.6405], ["Sc", 0.6559, 0.1348, 0.937], ["Nb", 0.3366, 0.8427, 0.9388]]}, "definitions": "The barrier for holes is the channel's valence edge less the insulator's, and that for electrons is the insulator's conduction edge less the channel's. By our own rule, the glass's valence edge passes over one filled level for every 20 anions, which in oxides usually puts it 0.2 to 0.7 eV under the highest, and with nitrogen can put it further. Its conduction edge passes over up to as many empty levels that are spread over fewer than ten atoms.", "run_times": ["r²SCAN and HSE06 on the channel's crystal (4 atoms): 11 s on 16 vCPUs (Intel Xeon).", "melt, quench and vibrations of the glass with PET-MAD, 6 runs (109 atoms): 1,746 to 2,359 s each on 4 vCPUs (AMD EPYC).", "r²SCAN relaxation of the glass in the DFT code, 6 runs (109 atoms): 210 to 830 s each on 16 vCPUs (Intel Xeon).", "levels of the glass in the DFT code, once with HSE06 and twice with dielectric-dependent PBE0, 6 runs (109 atoms): 312 to 743 s each on 16 vCPUs (Intel Xeon).", "melt and quench of the insulator on the channel with PET-MAD, 10 runs (285 atoms): 1,357 to 1,945 s each on 16 vCPUs (AMD EPYC).", "r²SCAN relaxation of the stack in the DFT code, 10 runs (375 atoms): 608 to 1,075 s each on 16 vCPUs (Intel Xeon)."]}